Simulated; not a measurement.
{"formula": "Pb2UO5", "space_group": "C2/c", "property": "band gap", "method": {"name": "HSE06, without phonons or spin–orbit coupling, but for the values that name the coupling", "program": "dft", "known_error": "In our three tests on gaps that end in an empty f level, HSE06 without spin–orbit coupling lay 0 to 1.1 eV above the measured optical gap."}, "notes": ["HSE06's band edges were sought on its k-mesh, at points where the ground state's bands lie at or near their edges, and where its own levels pointed to a narrower gap. So a place that symmetry doesn't fix is usually taken from those bands, and is only rough.", "The change that spin–orbit coupling makes to the gap is from HSE06 made self-consistent with it.", "Coordinates of k are in the reciprocal axes of the conventional cell."], "caution": "The crystal's structure or ground state is in some doubt; see the notes after the results.", "structure": {"cell": {"a": 11.594, "b": 5.912, "c": 8.445, "beta": 112.44}, "sites": [["Pb", "8f", 0.1727, 0.4909, 0.3303], ["U", "4a", 0, 0, 0], ["O", "4e", 0, 0.0611, 0.25], ["O", "8f", 0.1403, 0.2279, 0.0526], ["O", "8f", 0.1448, 0.2375, 0.5968]], "relaxed_in": "r²SCAN", "starting_structure": "a calculated one from the Alexandria database"}, "values": {"band_gap_eV": 3.11, "gap_type": "indirect", "valence_top_at": "near k = (0.2, 0, 0.4)", "conduction_bottom_at": "near k = (0.67, 0, 0)", "least_direct_gap_eV": 3.19, "least_direct_gap_at": "near k = (0.25, 0.03, 0.33)", "band_gap_with_spin_orbit_eV": 2.88, "least_direct_gap_with_spin_orbit_eV": 2.95}, "ground_state": {"method": "r²SCAN", "program": "dft", "energy_above_hull_meV_per_atom": 17, "band_gap_eV": 1.84, "band_gap_with_spin_orbit_eV": 1.62, "magnetic_order": "none"}, "notes_on_the_results": {"notes": ["The remaining notes are on the crystal's structure and ground state.", "The crystal's relaxation moved far from the starting structure.", "Started from a learned potential's guess instead, DFT relaxes the crystal into another form, with space group C2/c and 17.11 Å³ per atom, which is 5 meV per atom lower."]}, "run_times": {"this_property": ["HSE06 single point with band energies, 2 runs (16 atoms): 57 s (15 k-points, bands at 5 k-points) and 1.7 min (45 k-points, bands at 8 k-points) on 16 vCPUs.", "HSE06+SOC single point with band energies (16 atoms, 15 k-points, bands at 5 k-points): 7.5 min on 16 vCPUs (Intel Xeon).", "Together these used 2.7 vCPU-hours."]}}